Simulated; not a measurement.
{"material": "MoSi₂N₄ on Mo₀.₂₅W₀.₇₅Te₂", "family": "stacked monolayers of unlike semiconductors", "design": {"first": "Mo0.25W0.75Te2", "second": "MoSi2N4"}, "what": "The band offsets of one monolayer on another. The barrier for an electron is the second sheet's conduction edge less the first's, and for a hole the first's valence edge less the second's. Where a sheet's two faces are of different elements, the one named last faces the other sheet. A polar sheet's free structure may be given either way up. No sheet's stability was tested. Structures are Cartesian, in Å.", "method": "Each free sheet is relaxed in r²SCAN+rVV10 within its structure type, after a rough relaxation in PBEsol. Its band edges against the vacuum are HSE06's, with r²SCAN's shift by spin–orbit coupling. A slightly strained common cell, relaxed in r²SCAN+rVV10, adds the dipole that joining makes. It stands for a twisted or incommensurate stack, on which the spacing and binding depend. The sheets' mixing of states and screening of each other are left out, as are excitons, and an alloy is one ordered cell. All is in VASP, without spin polarisation.", "check_against_measurements": {"summary": "No barrier for electrons was scored against a measurement in this family. Five between dichalcogenides of Mo, W or Pt were missed by 0.07 eV on average (Baranowski 2017, Li 2021, Catanzaro 2023, Zhao 2024, Zhang 2025). The one that was found for another sheet, from MoS₂ into BN, is converted from two measurements for holes that disagree (Xing 2020, Huberich 2026), and the calculation is 1.3 eV under their mean. The barrier for holes failed its check, mostly through doubtful measurements that it missed by up to 2.8 eV, as from WSe₂ into SnS₂ (Zribi 2019). It was 0.4 to 0.5 eV too small into BN from three dichalcogenides (Ulstrup 2019, Sushko 2020, Magorrian 2022), and 0.4 too large from MoSe₂ into PbI₂ (Xiao 2020). From WS₂ into GaS it is 0.97 eV, against 0.58 for stoichiometric GaS and 0.92 for a sulphur-poor film (Lu 2021). The least change below is a guess from those misses. No binding energy was checked.", "properties": {"barrier for electrons": {"bar": "unchecked", "least_change_taken_as_resolved": "0.6 eV"}}, "failed": {"barrier for holes": "an error in a change of 1.12 eV, against a bar of 0.35 and 1.07 for predicting no change, mostly through three doubtful measurements among nine"}}, "warnings": ["The telluride alloy is in its prismatic form. Grown crystals with over about 8% of W are distorted semimetals instead (Rhodes et al., arXiv:1610.02480)."], "caution": "Some of these results are doubtful; see the notes after them.", "first": {"name": "Mo0.25W0.75Te2", "formula": "MoW3Te8", "structure_type": "trigonal prisms, with the metals ordered in a 2×2 cell", "edges_against_the_facing_vacuum_eV": {"r2SCAN": {"valence": -4.885, "conduction": -3.723}, "HSE06": {"valence": -5.062, "conduction": -3.582}, "HSE06_with_spin_orbit_shift": {"valence": -4.825, "conduction": -3.601}}, "edges_in_this_cell's_zone": ["K", "K"], "gap_eV": 1.223, "least_direct_gap_eV": 1.223, "vacuum_rise_from_far_to_facing_side_eV": -0.0, "before_relaxing": {"symbols": ["Te", "Mo", "Te", "Te", "W", "Te", "Te", "W", "Te", "Te", "W", "Te"], "cell": [[7.1788, 0.0, 0.0], [-3.5894, 6.217023, 0.0], [0.0, 0.0, 17.58497]], "positions": [[0.0, 2.072341, 7.0], [0.0, 0.0, 8.792485], [0.0, 2.072341, 10.58497], [-1.7947, 5.180853, 7.0], [-1.7947, 3.108512, 8.792485], [-1.7947, 5.180853, 10.58497], [3.5894, 2.072341, 7.0], [3.5894, 0.0, 8.792485], [3.5894, 2.072341, 10.58497], [1.7947, 5.180853, 7.0], [1.7947, 3.108512, 8.792485], [1.7947, 5.180853, 10.58497]]}, "relaxed": {"symbols": ["Te", "Mo", "Te", "Te", "W", "Te", "Te", "W", "Te", "Te", "W", "Te"], "cell": [[7.085691, 0.0, 0.0], [-3.542846, 6.136389, 0.0], [0.0, 0.0, 17.596653]], "positions": [[-0.0, 2.044153, 7.0], [-0.0, 0.0, 8.798326], [-0.0, 2.044153, 10.596653], [-1.772557, 5.114312, 7.0], [-1.767593, 3.070406, 8.798326], [-1.772557, 5.114312, 10.596653], [3.542846, 2.045463, 7.002985], [-0.0, 6.131966, 8.798326], [3.542846, 2.045463, 10.593668], [1.772557, 5.114312, 7.0], [1.767593, 3.070406, 8.798326], [1.772557, 5.114312, 10.596653]]}}, "second": {"name": "MoSi2N4", "formula": "MoSi2N4", "structure_type": "seven planes, like MoSi₂N₄", "edges_against_the_facing_vacuum_eV": {"r2SCAN": {"valence": -5.444, "conduction": -3.516}, "HSE06": {"valence": -5.892, "conduction": -3.493}, "HSE06_with_spin_orbit_shift": {"valence": -5.893, "conduction": -3.497}}, "edges_in_this_cell's_zone": ["Γ", "K"], "gap_eV": 2.396, "least_direct_gap_eV": 2.538, "vacuum_rise_from_far_to_facing_side_eV": -0.0, "before_relaxing": {"symbols": ["N", "Si", "N", "Mo", "N", "Si", "N"], "cell": [[2.9484, 0.0, 0.0], [-1.4742, 2.553389, 0.0], [0.0, 0.0, 21.283563]], "positions": [[1.4742, 0.85113, 7.0], [0.0, 1.70226, 7.643982], [0.0, 1.70226, 9.463982], [0.0, 0.0, 10.641782], [0.0, 1.70226, 11.819581], [0.0, 1.70226, 13.639581], [1.4742, 0.85113, 14.283563]]}, "relaxed": {"symbols": ["N", "Si", "N", "Mo", "N", "Si", "N"], "cell": [[2.891217, 0.0, 0.0], [-1.445609, 2.503867, 0.0], [0.0, 0.0, 20.957404]], "positions": [[1.445609, 0.834622, 7.0], [0.0, 1.669245, 7.495911], [0.0, 1.669245, 9.231317], [0.0, -0.0, 10.478702], [0.0, 1.669245, 11.726088], [0.0, 1.669245, 13.461494], [1.445609, 0.834622, 13.957404]]}}, "alignment": "type II, with electrons in MoSi₂N₄ and holes in Mo₀.₂₅W₀.₇₅Te₂, 1.18 eV apart", "barriers_from_first_into_second_eV": {"electron": -0.043, "hole": 1.216}, "stack": {"principal_strains": [[0.0135, 0.0135], [-0.013, -0.013]], "spacing_A": 3.605, "rigid_binding_meV_per_A2": 18.51, "rise_of_second_sheet_by_the_dipole_eV": -0.148, "before_relaxing": {"symbols": ["Te", "Mo", "Te", "Te", "W", "Te", "Te", "W", "Te", "Te", "W", "Te", "Te", "Mo", "Te", "Te", "W", "Te", "Te", "W", "Te", "Te", "W", "Te", "Te", "Mo", "Te", "Te", "W", "Te", "Te", "W", "Te", "Te", "W", "Te", "N", "Si", "N", "Mo", "N", "Si", "N", "N", "Si", "N", "Mo", "N", "Si", "N", "N", "Si", "N", "Mo", "N", "Si", "N", "N", "Si", "N", "Mo", "N", "Si", "N", "N", "Si", "N", "Mo", "N", "Si", "N", "N", "Si", "N", "Mo", "N", "Si", "N", "N", "Si", "N", "Mo", "N", "Si", "N", "N", "Si", "N", "Mo", "N", "Si", "N", "N", "Si", "N", "Mo", "N", "Si", "N", "N", "Si", "N", "Mo", "N", "Si", "N", "N", "Si", "N", "Mo", "N", "Si", "N", "N", "Si", "N", "Mo", "N", "Si", "N", "N", "Si", "N", "Mo", "N", "Si", "N", "N", "Si", "N", "Mo", "N", "Si", "N", "N", "Si", "N", "Mo", "N", "Si", "N", "N", "Si", "N", "Mo", "N", "Si", "N", "N", "Si", "N", "Mo", "N", "Si", "N", "N", "Si", "N", "Mo", "N", "Si", "N", "N", "Si", "N", "Mo", "N", "Si", "N"], "cell": [[12.438742, 0.0, 0.0], [-6.21937, 10.772267, 0.0], [0.0, 0.0, 27.839057]], "positions": [[2.071797, 7.181511, 7.0], [1e-06, 7.181511, 8.798326], [2.071797, 7.181511, 10.596653], [5.183474, 8.978038, 7.0], [3.111928, 8.973007, 8.798326], [5.183474, 8.978038, 10.596653], [2.073124, 3.590755, 7.002985], [6.214889, 7.181511, 8.798326], [2.073124, 3.590755, 10.593668], [5.183473, 5.384984, 7.0], [3.111928, 5.390015, 8.798326], [5.183473, 5.384984, 10.596653], [2.071796, -0.0, 7.0], [0.0, 0.0, 8.798326], [2.071796, -0.0, 10.596653], [5.183473, 1.796527, 7.0], [3.111927, 1.791496, 8.798326], [5.183473, 1.796527, 10.596653], [-4.146246, 7.181511, 7.002985], [6.214888, -1e-06, 8.798326], [-4.146246, 7.181511, 10.593668], [-1.035897, 8.975739, 7.0], [-3.107443, 8.980771, 8.798326], [-1.035897, 8.975739, 10.596653], [8.291167, 3.590756, 7.0], [6.219371, 3.590756, 8.798326], [8.291167, 3.590756, 10.596653], [-1.035898, 5.387283, 7.0], [-3.107443, 5.382252, 8.798326], [-1.035898, 5.387283, 10.596653], [8.292495, -1e-06, 7.002985], [-0.004482, 3.590755, 8.798326], [8.292495, -1e-06, 10.593668], [-1.035898, 1.794228, 7.0], [9.331298, 1.799259, 8.798326], [-1.035898, 1.794228, 10.596653], [9.148054, 2.626834, 20.839057], [8.493383, 1.114936, 20.343146], [8.493383, 1.114936, 18.60774], [10.13006, 1.303923, 17.360355], [8.493383, 1.114936, 16.112969], [8.493383, 1.114936, 14.377563], [9.148054, 2.626834, 13.881653], [8.820719, 5.461641, 20.839057], [8.166048, 3.949743, 20.343146], [8.166048, 3.949743, 18.60774], [9.802725, 4.13873, 17.360355], [8.166048, 3.949743, 16.112969], [8.166048, 3.949743, 14.377563], [8.820719, 5.461641, 13.881653], [6.529372, 3.760756, 20.839057], [5.8747, 2.248859, 20.343146], [5.8747, 2.248859, 18.60774], [7.511377, 2.437846, 17.360355], [5.8747, 2.248859, 16.112969], [5.8747, 2.248859, 14.377563], [6.529372, 3.760756, 13.881653], [4.238024, 2.059872, 20.839057], [3.583353, 0.547975, 20.343146], [3.583353, 0.547975, 18.60774], [5.22003, 0.736961, 17.360355], [3.583353, 0.547975, 16.112969], [3.583353, 0.547975, 14.377563], [4.238024, 2.059872, 13.881653], [6.202037, 6.595564, 20.839057], [5.547365, 5.083666, 20.343146], [5.547365, 5.083666, 18.60774], [7.184042, 5.272653, 17.360355], [5.547365, 5.083666, 16.112969], [5.547365, 5.083666, 14.377563], [6.202037, 6.595564, 13.881653], [3.910689, 4.894679, 20.839057], [3.256018, 3.382782, 20.343146], [3.256018, 3.382782, 18.60774], [4.892695, 3.571769, 17.360355], [3.256018, 3.382782, 16.112969], [3.256018, 3.382782, 14.377563], [3.910689, 4.894679, 13.881653], [1.619342, 3.193795, 20.839057], [0.96467, 1.681897, 20.343146], [0.96467, 1.681897, 18.60774], [2.601347, 1.870884, 17.360355], [0.96467, 1.681897, 16.112969], [0.96467, 1.681897, 14.377563], [1.619342, 3.193795, 13.881653], [11.766736, 1.492911, 20.839057], [4.892695, 10.75328, 20.343146], [4.892695, 10.75328, 18.60774], [0.31, 0.17, 17.360355], [4.892695, 10.75328, 16.112969], [4.892695, 10.75328, 14.377563], [11.766736, 1.492911, 13.881653], [5.874702, 9.430371, 20.839057], [5.22003, 7.918473, 20.343146], [5.22003, 7.918473, 18.60774], [6.856707, 8.10746, 17.360355], [5.22003, 7.918473, 16.112969], [5.22003, 7.918473, 14.377563], [5.874702, 9.430371, 13.881653], [3.583354, 7.729486, 20.839057], [2.928683, 6.217589, 20.343146], [2.928683, 6.217589, 18.60774], [4.56536, 6.406576, 17.360355], [2.928683, 6.217589, 16.112969], [2.928683, 6.217589, 14.377563], [3.583354, 7.729486, 13.881653], [1.292007, 6.028602, 20.839057], [0.637335, 4.516705, 20.343146], [0.637335, 4.516705, 18.60774], [2.274012, 4.705691, 17.360355], [0.637335, 4.516705, 16.112969], [0.637335, 4.516705, 14.377563], [1.292007, 6.028602, 13.881653], [-0.999341, 4.327718, 20.839057], [10.78473, 2.81582, 20.343146], [10.78473, 2.81582, 18.60774], [-0.017335, 3.004807, 17.360355], [10.78473, 2.81582, 16.112969], [10.78473, 2.81582, 14.377563], [-0.999341, 4.327718, 13.881653], [3.256019, 10.564294, 20.839057], [2.601348, 9.052396, 20.343146], [2.601348, 9.052396, 18.60774], [4.238025, 9.241383, 17.360355], [2.601348, 9.052396, 16.112969], [2.601348, 9.052396, 14.377563], [3.256019, 10.564294, 13.881653], [0.964672, 8.863409, 20.839057], [0.310001, 7.351512, 20.343146], [0.310001, 7.351512, 18.60774], [1.946677, 7.540499, 17.360355], [0.310001, 7.351512, 16.112969], [0.310001, 7.351512, 14.377563], [0.964672, 8.863409, 13.881653], [-1.326675, 7.162525, 20.839057], [-1.981347, 5.650627, 20.343146], [-1.981347, 5.650627, 18.60774], [-0.34467, 5.839614, 17.360355], [-1.981347, 5.650627, 16.112969], [-1.981347, 5.650627, 14.377563], [-1.326675, 7.162525, 13.881653], [6.856707, 0.925949, 20.839057], [-0.017334, 10.186319, 20.343146], [-0.017334, 10.186319, 18.60774], [1.619343, 10.375306, 17.360355], [-0.017334, 10.186319, 16.112969], [-0.017334, 10.186319, 14.377563], [6.856707, 0.925949, 13.881653], [-1.65401, 9.997332, 20.839057], [-2.308682, 8.485435, 20.343146], [-2.308682, 8.485435, 18.60774], [-0.672005, 8.674421, 17.360355], [-2.308682, 8.485435, 16.112969], [-2.308682, 8.485435, 14.377563], [-1.65401, 9.997332, 13.881653], [-3.945358, 8.296448, 20.839057], [7.838713, 6.78455, 20.343146], [7.838713, 6.78455, 18.60774], [-2.963352, 6.973537, 17.360355], [7.838713, 6.78455, 16.112969], [7.838713, 6.78455, 14.377563], [-3.945358, 8.296448, 13.881653], [1.946677, 0.358988, 20.839057], [-4.927364, 9.619357, 20.343146], [-4.927364, 9.619357, 18.60774], [-3.290687, 9.808344, 17.360355], [-4.927364, 9.619357, 16.112969], [-4.927364, 9.619357, 14.377563], [1.946677, 0.358988, 13.881653]]}, "relaxed": {"symbols": ["Te", "Mo", "Te", "Te", "W", "Te", "Te", "W", "Te", "Te", "W", "Te", "Te", "Mo", "Te", "Te", "W", "Te", "Te", "W", "Te", "Te", "W", "Te", "Te", "Mo", "Te", "Te", "W", "Te", "Te", "W", "Te", "Te", "W", "Te", "N", "Si", "N", "Mo", "N", "Si", "N", "N", "Si", "N", "Mo", "N", "Si", "N", "N", "Si", "N", "Mo", "N", "Si", "N", "N", "Si", "N", "Mo", "N", "Si", "N", "N", "Si", "N", "Mo", "N", "Si", "N", "N", "Si", "N", "Mo", "N", "Si", "N", "N", "Si", "N", "Mo", "N", "Si", "N", "N", "Si", "N", "Mo", "N", "Si", "N", "N", "Si", "N", "Mo", "N", "Si", "N", "N", "Si", "N", "Mo", "N", "Si", "N", "N", "Si", "N", "Mo", "N", "Si", "N", "N", "Si", "N", "Mo", "N", "Si", "N", "N", "Si", "N", "Mo", "N", "Si", "N", "N", "Si", "N", "Mo", "N", "Si", "N", "N", "Si", "N", "Mo", "N", "Si", "N", "N", "Si", "N", "Mo", "N", "Si", "N", "N", "Si", "N", "Mo", "N", "Si", "N", "N", "Si", "N", "Mo", "N", "Si", "N", "N", "Si", "N", "Mo", "N", "Si", "N"], "cell": [[12.438742, 0.0, 0.0], [-6.21937, 10.772267, 0.0], [0.0, 0.0, 28.159294]], "positions": [[2.072862, 7.181396, 7.000157], [0.000366, 7.18153, 8.780462], [2.072909, 7.182672, 10.563785], [5.183097, 8.977779, 7.000389], [3.111643, 8.972289, 8.780921], [5.180312, 8.975036, 10.562214], [2.073727, 3.591296, 7.004947], [6.213813, 7.180651, 8.780569], [2.076296, 3.593248, 10.557093], [5.18302, 5.38568, 7.000024], [3.11405, 5.392336, 8.781807], [5.185101, 5.385363, 10.563941], [-4.147183, 10.772015, 7.000692], [6.218561, 10.771783, 8.781591], [-4.145793, 10.76938, 10.560263], [5.183237, 1.795558, 7.000285], [3.113643, 1.790689, 8.781161], [5.186322, 1.795839, 10.562862], [8.292732, 7.180749, 7.004599], [-0.006262, 10.771795, 8.781789], [8.291488, 7.178396, 10.559369], [-1.036245, 8.976346, 7.00016], [-3.106588, 8.979755, 8.781067], [-1.03532, 8.974002, 10.563392], [8.29197, 3.591044, 7.0], [6.219835, 3.591191, 8.780179], [8.290342, 3.592375, 10.563991], [-1.036373, 5.38659, 7.000239], [9.331741, 5.380504, 8.781538], [-1.036492, 5.389235, 10.56307], [8.291688, 0.000147, 7.004642], [-0.005411, 3.591983, 8.781188], [8.290356, 0.000602, 10.559242], [-1.036168, 1.794801, 7.000635], [9.330236, 1.800961, 8.780753], [11.399596, 1.797307, 10.560706], [9.147813, 2.626995, 21.157696], [8.492685, 1.115054, 20.649041], [8.49285, 1.11496, 18.91781], [10.129749, 1.303845, 17.6624], [8.493298, 1.114308, 16.405229], [8.493276, 1.11319, 14.674243], [9.149667, 2.623896, 14.166061], [8.82098, 5.461921, 21.159136], [8.16611, 3.950534, 20.64892], [8.165645, 3.949979, 18.917306], [9.802408, 4.138861, 17.661144], [8.165987, 3.950047, 16.402928], [8.166336, 3.948988, 14.670604], [8.821979, 5.461471, 14.161857], [6.529534, 3.761095, 21.15905], [5.874681, 2.249159, 20.649446], [5.875101, 2.249017, 18.918093], [7.511343, 2.437999, 17.660664], [5.874732, 2.248811, 16.404125], [5.87316, 2.249058, 14.672526], [6.528483, 3.760359, 14.161248], [4.237842, 2.060383, 21.159076], [3.583293, 0.548506, 20.649432], [3.583777, 0.548192, 18.918409], [5.220526, 0.73701, 17.661603], [3.583592, 0.548327, 16.407951], [3.582194, 0.549576, 14.678158], [4.234506, 2.061011, 14.168732], [6.202113, 6.595862, 21.159051], [5.547827, 5.083929, 20.648981], [5.547533, 5.08387, 18.917317], [7.183988, 5.272651, 17.659915], [5.547499, 5.083752, 16.402993], [5.547213, 5.084125, 14.670718], [6.203188, 6.597064, 14.16264], [3.910905, 4.895296, 21.158229], [3.25597, 3.38333, 20.649242], [3.256691, 3.383275, 18.918193], [4.893033, 3.571958, 17.660961], [3.255328, 3.383349, 16.406975], [3.253457, 3.383337, 14.676687], [3.908418, 4.894349, 14.164859], [1.619611, 3.193715, 21.159117], [0.964698, 1.681643, 20.64995], [0.96509, 1.682056, 18.919085], [2.601687, 1.871197, 17.663119], [0.964903, 1.682065, 16.410256], [0.963777, 1.681127, 14.681397], [1.616545, 3.19165, 14.17267], [-0.672052, 1.492927, 21.159294], [4.892495, 10.753466, 20.649835], [4.892404, 10.753203, 18.918702], [0.310064, 0.169812, 17.663473], [4.892563, 10.752928, 16.40829], [4.893834, 10.752367, 14.678653], [-0.670501, 1.490821, 14.174018], [5.874506, 9.43027, 21.158825], [5.219716, 7.918402, 20.649067], [5.21997, 7.917971, 18.917846], [6.856735, 8.10702, 17.661495], [5.220033, 7.918296, 16.40509], [5.221023, 7.918743, 14.673918], [5.877474, 9.431777, 14.170735], [3.582969, 7.729919, 21.158362], [2.92859, 6.217896, 20.64921], [2.928752, 6.218035, 18.917975], [4.565297, 6.406436, 17.660733], [2.928284, 6.217976, 16.404677], [2.927794, 6.217339, 14.673282], [3.584031, 7.729071, 14.163992], [1.292164, 6.028344, 21.158685], [0.637341, 4.516181, 20.649542], [0.637398, 4.517138, 18.918433], [2.27403, 4.706097, 17.66204], [0.637015, 4.516334, 16.407308], [0.636084, 4.515135, 14.677296], [1.290627, 6.026057, 14.165384], [-0.999337, 4.327682, 21.159233], [10.784807, 2.815958, 20.649472], [10.784437, 2.81603, 18.918445], [-0.017494, 3.004895, 17.66319], [10.784479, 2.815372, 16.407373], [10.785113, 2.81355, 14.677251], [-0.99946, 4.324318, 14.16833], [3.25571, 10.564769, 21.15909], [2.600981, 9.053093, 20.649094], [2.600997, 9.052624, 18.917724], [4.237806, 9.241079, 17.661911], [2.600949, 9.052638, 16.40462], [2.601785, 9.051855, 14.673195], [3.25873, 10.563381, 14.166986], [0.964527, 8.863373, 21.159051], [0.310637, 7.351483, 20.649318], [0.310009, 7.351391, 18.917903], [1.946692, 7.540622, 17.661204], [0.310385, 7.351619, 16.404534], [0.310417, 7.351165, 14.673265], [0.964618, 8.863623, 14.162458], [-1.326296, 7.162662, 21.158976], [-1.981178, 5.650811, 20.64932], [-1.981724, 5.650654, 18.917906], [-0.34477, 5.839733, 17.661541], [-1.981004, 5.650555, 16.404479], [-1.980443, 5.649885, 14.672976], [-1.326609, 7.162944, 14.163846], [6.856308, 0.925785, 21.158973], [-0.0173, 10.185915, 20.648885], [-0.017039, 10.186024, 18.917583], [1.619284, 10.375201, 17.661122], [-0.016954, 10.185722, 16.404468], [-0.018122, 10.186842, 14.673068], [6.856182, 0.926043, 14.163507], [-1.654142, 9.997617, 21.158187], [-2.308465, 8.485391, 20.649419], [-2.308455, 8.484974, 18.91796], [-0.671767, 8.674266, 17.661262], [-2.30821, 8.485536, 16.405535], [-2.307622, 8.486869, 14.674702], [-1.655977, 10.000273, 14.166918], [-3.94515, 8.296517, 21.158232], [7.838789, 6.784624, 20.648999], [7.838551, 6.783988, 18.91736], [-2.963409, 6.973382, 17.66089], [7.838828, 6.784529, 16.403368], [7.840431, 6.785774, 14.671072], [-3.943636, 8.299882, 14.166694], [1.946725, 0.358788, 21.159023], [-4.927426, 9.619401, 20.649441], [-4.927229, 9.619011, 18.918399], [-3.290302, 9.808216, 17.66252], [-4.926861, 9.619338, 16.408182], [-4.925953, 9.62058, 14.678337], [1.945897, 0.360817, 14.174721]]}}, "notes_on_the_results": {"warnings": ["One barrier is too near zero for this method to settle the type of alignment."]}, "run_times": ["r²SCAN+rVV10 relaxation of a free sheet in VASP, on 5×5 k-points (12 atoms): 1,601 s on 16 vCPUs (AMD EPYC).", "r²SCAN and HSE06 bands of a free sheet in VASP, on 6×6 k-points (12 atoms): 385 s on 60 vCPUs (Intel Xeon).", "r²SCAN bands of a free sheet with spin–orbit coupling in VASP, on 6×6 k-points (12 atoms): 180 s on 60 vCPUs (Intel Xeon).", "r²SCAN+rVV10 relaxation of a free sheet in VASP, on 11×11 k-points (7 atoms): 274 s on 16 vCPUs (AMD EPYC).", "r²SCAN and HSE06 bands of a free sheet in VASP, on 18×18 k-points (7 atoms): 652 s on 16 vCPUs (AMD EPYC).", "r²SCAN bands of a free sheet with spin–orbit coupling in VASP, on 36×36 k-points (7 atoms): 865 s on 16 vCPUs (AMD EPYC).", "r²SCAN+rVV10 search for the stack's spacing in VASP, on 2×2 k-points (169 atoms): 5,060 s on 60 vCPUs (AMD EPYC).", "r²SCAN+rVV10 relaxation of the stack in VASP, on 2×2 k-points, 2 runs (169 atoms): 4,020 to 10,210 s each on 60 vCPUs (Intel Xeon).", "r²SCAN+rVV10 energy and dipole of the stack in VASP, on 2×2 k-points (169 atoms): 2,843 s on 60 vCPUs (Intel Xeon).", "r²SCAN+rVV10 energy and dipole of the stack's lower sheet in VASP, on 2×2 k-points (36 atoms): 825 s on 60 vCPUs (Intel Xeon).", "r²SCAN+rVV10 energy and dipole of the stack's upper sheet in VASP, on 2×2 k-points (133 atoms): 2,054 s on 60 vCPUs (AMD EPYC)."]}